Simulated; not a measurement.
{"formula": "Tb3Cu3Sb4", "space_group": "I-43d", "property": "point defect", "of": {"defect": "Te on Sb's site"}, "method": {"name": "r²SCAN supercell at one k-point, searched from several starting structures in PBEsol, corrected for its size, and set against HSE06's band edges", "program": "VASP 6.6.1, with our DFT code for the band edges and the permittivity, and pydefect 0.10.1 for the correction"}, "notes": ["Only the nearest neighbours are listed, so longer bonds may be left out.", "The remaining notes are on the crystal's structure and ground state.", "Tb is calculated as trivalent, with its 4f electrons held in the core, so their moment and levels are left out. Its PAW file is pslibrary's, regenerated with an added f projector that was set by agreement with VASP.", "With spin–orbit coupling a gap in r²SCAN is usually too narrow, so it needn't be nearer the real one than the gap without.", "The ground state's values with spin–orbit coupling are our DFT code's without it, plus the changes that VASP finds in r²SCAN, since our DFT code can't add it with our PAW files that hold 4f electrons in the core."], "caution": "Some of these results are doubtful; see the notes after them.", "values": {"host_band_gap_eV": 0.58, "stable_charges": [1, 0], "further_charges_may_be_stable": true, "transition_levels": [{"charges": "+1/0", "above_valence_band_eV": 0.57, "below_conduction_band_eV": 0.01, "kind": "shallow donor"}], "formation_energy_with_fermi_level_at_valence_band_top_eV": {"+1": 0.46, "0": 1.03}, "formation_energy_with_fermi_level_in_mid_gap_eV": 0.75, "growth_for_these_energies": {"favours_the_defect": "most", "chemical_potentials_from_elements_at_0_K_eV": {"Te": -1.12, "Sb": -0.12}, "in_equilibrium_with": ["elemental Cu", "solid TbSb from the Materials Project", "solid TbSbTe (structure by analogy)"]}}, "structure": {"cell": {"a": 9.564}, "sites": [["Tb", "12a", 0.375, 0, 0.25], ["Cu", "12b", 0.875, 0, 0.25], ["Sb", "16c", 0.0787, 0.0787, 0.0787]], "relaxed_in": "r²SCAN", "starting_structure": "a calculated one from the Materials Project"}, "ground_state": {"method": "r²SCAN", "program": "our DFT code", "energy_above_hull_meV_per_atom": 0, "magnetic_order_without_4f_moments": "none"}, "notes_on_the_results": {"notes": ["Charges from +1 to −1 were calculated, in a supercell of 60 atoms whose images lie 9.6 Å apart. There, at one mean-value k-point, away from Γ, VASP relaxed ten defect structures with PBEsol, and then, with r²SCAN, the best at each charge that the defect held. A relaxation stops, often at its first step in the second functional, once it is predicted to gain under 4 meV more in the first or 8 meV in the second, and that gain is counted. One that runs out of steps may have up to 50 meV left. The size correction (after Kumagai and Oba) uses a static permittivity of 27, from our DFT code's perturbation theory with r²SCAN. That functional gives this crystal a direct gap of only 0.46 eV, so the permittivity is a rough one, from a coarse k-mesh that avoids the points of high symmetry.", "Aligned by the mean electrostatic potential, HSE06's valence-band top lies 0.16 eV below r²SCAN's, and its conduction-band bottom 0.01 eV above r²SCAN's, whose gap is 0.41 eV with the supercell's settings. These values leave out spin–orbit coupling, which narrows the ground state's gap by 0.10 eV. The 4f electrons of Tb are held in the core, so any band edge, level or trapping that they would bring is left out. Unless it is said below, a deep level stays put while those edges move, so its depth changes by that edge's shift.", "The level (+1/0) is shallow: no deeper state of its electron was found by a search that began in PBEsol, and a hydrogen-like model with a calculated band mass of 0.27 free-electron masses binds it by under 0.01 eV.", "At a charge of +1, it has 3 Cu at 2.68 Å and 6 Tb at 3.28 to 3.44 Å, where Sb had 3 Cu at 2.65 Å and 6 Tb at 3.26 to 3.36 Å.", "At a charge of −1 the extra electrons spread widely from each of the search's usual starting structures that settled in PBEsol, whose conduction band lies too low. So four distorted starting structures were relaxed again at a k-point where that band lies 0.40 eV higher. None gave a settled structure with those electrons localised in the gap. A DX centre isn't ruled out.", "The remaining notes are on the crystal's structure and ground state.", "The ground state's band edges weren't searched for again with spin–orbit coupling, so its gap with that may be too wide.", "Without spin–orbit coupling, a narrow gap in r²SCAN of a compound of Sb, Te, Hg or Tl can be too wide as well as too narrow."], "on_the_method": {"known_error": "Twenty donors' levels were 0.15 eV from measured ones on average, but the seven deeper than 0.1 eV were 0.4 off and the worst 1.4; formation energies were 0.5 eV off for Schottky and Frenkel pairs, nearly all in halides, and a like calculation of neutral oxygen vacancies was 0.8 eV off."}}, "run_times": {"this_property": ["Our DFT code, r²SCAN single point (20 atoms, 3×3×3 k-mesh): 27 s on 4 vCPUs (Intel Xeon).", "Our DFT code, HSE06 single point with band energies (20 atoms, 32 k-points, bands at 1 k-point): 5.8 min on 16 vCPUs (Intel Xeon).", "Our DFT code, r²SCAN single point with band energies (20 atoms, 4×4×4 k-mesh, bands at 4 k-points): 62 s on 4 vCPUs (Intel Xeon).", "Our DFT code, r²SCAN DFPT permittivity and Born charges with their ground state (20 atoms, 3×3×3 k-mesh): 4.4 min on 16 vCPUs (AMD EPYC).", "Our DFT code, r²SCAN DFPT Γ-point phonons with their ground state (20 atoms, 3×3×3 k-mesh): 13 min on 16 vCPUs (AMD EPYC).", "pydefect, finite-size charge corrections, 9 runs: 2 s each on 4 vCPUs (AMD EPYC), summing to 18 s.", "Its runs, timed or not, include those on the perfect crystal, and any on an element, but not those behind its hull of competing phases."]}}